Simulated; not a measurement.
{"formula": "C18H28Br2O2", "space_group": "P-1", "property": "electric field gradients and quadrupole couplings", "method": {"name": "r²SCAN+rVV10", "program": "dft", "known_error": "In our tests on 74 crystals, 83 quadrupole couplings of various elements lay typically 10% from the measured ones, and within 25% four times in five, though small ones can be far off."}, "notes": ["The gradients are for atoms at rest. Vzz is the tensor's principal value of largest size. A coupling is the size of eQVzz/h, for the isotope's tabulated quadrupole moment Q (Stone, IAEA, INDC(NDS)-0833, 2021). A site's number counts its element's sites in the structure's order.", "Our tests had no ²H. Where water or a CH₃, NH₃ or NH₄ group turns, a measured coupling is an average, and can be far smaller.", "The remaining notes are on the crystal's structure and ground state.", "In a crystal of molecules, the gap in r²SCAN+rVV10 was typically 35 to 45% narrower than by G₀W₀ in our tests."], "caution": "Some of these results are doubtful; see the notes after them.", "structure": {"cell": {"a": 6.729, "b": 7.939, "c": 9.62, "alpha": 109.57, "beta": 107.35, "gamma": 95.96}, "sites": [["C", "2i", 0.0267, 0.0001, 0.3647], ["C", "2i", 0.0791, 0.5212, 0.2341], ["C", "2i", 0.1034, 0.566, 0.7314], ["C", "2i", 0.1638, 0.097, 0.6451], ["C", "2i", 0.194, 0.099, 0.5082], ["C", "2i", 0.2746, 0.6248, 0.3831], ["C", "2i", 0.3013, 0.6692, 0.8783], ["C", "2i", 0.4515, 0.7173, 0.3488], ["C", "2i", 0.4717, 0.7751, 0.8456], ["H", "2i", 0.0249, 0.6144, 0.176], ["H", "2i", 0.0488, 0.6605, 0.6752], ["H", "2i", 0.1227, 0.4136, 0.1496], ["H", "2i", 0.1452, 0.4598, 0.6446], ["H", "2i", 0.2309, 0.7284, 0.4701], ["H", "2i", 0.255, 0.7642, 0.9693], ["H", "2i", 0.2872, 0.1716, 0.7597], ["H", "2i", 0.3335, 0.5293, 0.4368], ["H", "2i", 0.3662, 0.5716, 0.9277], ["H", "2i", 0.4001, 0.818, 0.2991], ["H", "2i", 0.3853, 0.1545, 0.0491], ["H", "2i", 0.4113, 0.8787, 0.8039], ["H", "2i", 0.4792, 0.3145, 0.2462], ["H", "2i", 0.5027, 0.6159, 0.2652], ["O", "2i", 0.3721, 0.1902, 0.5048], ["Br", "2i", 0.0659, -0.0039, 0.1772]], "relaxed_in": "r²SCAN+rVV10", "starting_structure": "a measured one from the Crystallography Open Database"}, "values": {"sites": {"C1": {"Vzz_1e21_V_per_m2": 3.01, "asymmetry": 0.79}, "C2": {"Vzz_1e21_V_per_m2": -0.48, "asymmetry": 0.91}, "C3": {"Vzz_1e21_V_per_m2": -0.42, "asymmetry": 0.33}, "C4": {"Vzz_1e21_V_per_m2": 1.52, "asymmetry": 0.25}, "C5": {"Vzz_1e21_V_per_m2": -2.56, "asymmetry": 0.43}, "C6": {"Vzz_1e21_V_per_m2": 0.61, "asymmetry": 0.93}, "C7": {"Vzz_1e21_V_per_m2": -0.37, "asymmetry": 0.16}, "C8": {"Vzz_1e21_V_per_m2": 4.6, "asymmetry": 0.04}, "C9": {"Vzz_1e21_V_per_m2": 0.4, "asymmetry": 0.21}, "H1": {"Vzz_1e21_V_per_m2": 2.7, "asymmetry": 0.03, "isotope": "2H", "quadrupole_coupling_size_MHz": 0.187, "highest_NQR_line_MHz": 0.141}, "H2": {"Vzz_1e21_V_per_m2": 2.72, "asymmetry": 0.03, "isotope": "2H", "quadrupole_coupling_size_MHz": 0.188, "highest_NQR_line_MHz": 0.142}, "H3": {"Vzz_1e21_V_per_m2": 2.69, "asymmetry": 0.03, "isotope": "2H", "quadrupole_coupling_size_MHz": 0.186, "highest_NQR_line_MHz": 0.141}, "H4": {"Vzz_1e21_V_per_m2": 2.71, "asymmetry": 0.03, "isotope": "2H", "quadrupole_coupling_size_MHz": 0.188, "highest_NQR_line_MHz": 0.142}, "H5": {"Vzz_1e21_V_per_m2": 2.72, "asymmetry": 0.02, "isotope": "2H", "quadrupole_coupling_size_MHz": 0.188, "highest_NQR_line_MHz": 0.142}, "H6": {"Vzz_1e21_V_per_m2": 2.72, "asymmetry": 0.02, "isotope": "2H", "quadrupole_coupling_size_MHz": 0.188, "highest_NQR_line_MHz": 0.142}, "H7": {"Vzz_1e21_V_per_m2": 2.91, "asymmetry": 0.09, "isotope": "2H", "quadrupole_coupling_size_MHz": 0.201, "highest_NQR_line_MHz": 0.155}, "H8": {"Vzz_1e21_V_per_m2": 2.7, "asymmetry": 0.02, "isotope": "2H", "quadrupole_coupling_size_MHz": 0.187, "highest_NQR_line_MHz": 0.141}, "H9": {"Vzz_1e21_V_per_m2": 2.72, "asymmetry": 0.02, "isotope": "2H", "quadrupole_coupling_size_MHz": 0.188, "highest_NQR_line_MHz": 0.142}, "H10": {"Vzz_1e21_V_per_m2": 2.59, "asymmetry": 0.07, "isotope": "2H", "quadrupole_coupling_size_MHz": 0.179, "highest_NQR_line_MHz": 0.137}, "H11": {"Vzz_1e21_V_per_m2": 2.81, "asymmetry": 0.03, "isotope": "2H", "quadrupole_coupling_size_MHz": 0.194, "highest_NQR_line_MHz": 0.147}, "H12": {"Vzz_1e21_V_per_m2": 2.8, "asymmetry": 0.02, "isotope": "2H", "quadrupole_coupling_size_MHz": 0.194, "highest_NQR_line_MHz": 0.146}, "H13": {"Vzz_1e21_V_per_m2": 2.8, "asymmetry": 0.02, "isotope": "2H", "quadrupole_coupling_size_MHz": 0.194, "highest_NQR_line_MHz": 0.146}, "H14": {"Vzz_1e21_V_per_m2": 2.62, "asymmetry": 0.07, "isotope": "2H", "quadrupole_coupling_size_MHz": 0.181, "highest_NQR_line_MHz": 0.139}, "O": {"Vzz_1e21_V_per_m2": 17.3, "asymmetry": 0.71, "isotope": "17O", "quadrupole_coupling_size_MHz": 10.7, "highest_NQR_line_MHz": 2.96}, "Br": {"Vzz_1e21_V_per_m2": 76.0, "asymmetry": 0.13, "Vzz_axis": "towards a neighbouring C", "isotope": "79Br", "quadrupole_coupling_size_MHz": 568, "highest_NQR_line_MHz": 285}}}, "ground_state": {"method": "r²SCAN+rVV10", "program": "dft", "energy_above_hull_meV_per_atom": 129, "magnetic_order": "none"}, "notes_on_the_results": {"notes": ["By Löwdin's projections, Br's p orbital along the axis of Vzz holds 1.19 electrons, and the two across it 1.93 each on average. These counts move charge from anions to cations, so they compare only between sites with like neighbours, and to about 0.03 electron. In our tests such counts followed large changes of a gradient, but not always those of about 10%.", "Where the asymmetry is near 1, Vzz's sign and axis say little."]}, "run_times": {"this_property": ["r²SCAN+rVV10 single point with electric field gradients (50 atoms, 112 k-points): 22 s on 16 vCPUs (AMD EPYC).", "r²SCAN+rVV10 single point (50 atoms, 112 k-points): 24 s on 16 vCPUs (AMD EPYC).", "Together these used 12 vCPU-minutes."]}}